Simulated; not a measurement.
{"formula": "Ba9Nb2O(CN2)N8", "space_group": "P-1", "property": "effective masses", "method": {"name": "r²SCAN without spin–orbit coupling or phonons, as the bare bands' conductivity masses, averaged over each edge's carriers at 300 K", "program": "The DFT code and BoltzTraP2 26.3.1", "known_error": "We have no test on bands as narrow as its holes', whose masses depend strongly on the functional, and whose real carriers often hop as small polarons, while in our tests the electrons' masses of 12 semiconductors were 8% off HSE06's."}, "notes": ["A carrier's mass is the harmonic mean over directions.", "The distance to the next band is the least at one k-point, among the states within 0.1 eV of the edge.", "A density-of-states mass gives the effective density of states at 300 K, and can lie under the conductivity mass where a band isn't parabolic.", "Coordinates of k are in the reciprocal axes of the conventional cell.", "The remaining notes are on the crystal's structure and ground state.", "The gap in r²SCAN is typically 20 to 30% too narrow, by our tests."], "caution": "Some of these results are doubtful; see the notes after them.", "values": {"electron_mass_mₑ": 1.8, "electron_masses_by_direction_mₑ": {"at 2° from a": 0.97, "at 5° from the normal to the ac plane": 2.3, "at 6° from c": 4.1}, "electron_density_of_states_mass_mₑ": 2.4, "effective_density_of_conduction_states_at_300_K_per_cm3": 9.1e+19, "conduction_bottom_at": "near k = (0.02, 0.17, 0.11)", "distance_to_the_next_conduction_band_eV": 0.02, "hole_mass_mₑ": 14, "hole_masses_by_direction_mₑ": {"at 21° from [110]": 12, "at 11° from the normal to the ab plane": 15, "at 8° from [1−10]": 18}, "hole_density_of_states_mass_mₑ": 11, "effective_density_of_valence_states_at_300_K_per_cm3": 9.3e+20, "valence_top_at": "zone-boundary point k = (0.5, 0.5, 0)", "distance_to_the_next_valence_band_eV": 0.0}, "structure": {"cell": {"a": 8.021, "b": 9.64, "c": 12.656, "alpha": 76.04, "beta": 85.77, "gamma": 87.89}, "sites": [["Ba", "2i", 0.0012, 0.1796, 0.0803], ["Ba", "2i", 0.03, 0.879, 0.3719], ["Ba", "2i", 0.0382, 0.5696, 0.2266], ["Ba", "2i", 0.2341, 0.791, 0.6582], ["Ba", "2i", 0.2449, 0.4859, 0.4982], ["Ba", "2i", 0.3257, 0.9183, 0.1187], ["Ba", "2i", 0.4673, 0.2593, 0.1179], ["Ba", "2i", 0.4858, 0.4313, 0.7763], ["Ba", "2i", 0.4908, 0.1167, 0.6079], ["Nb", "2i", 0.23, 0.1353, 0.8368], ["Nb", "2i", 0.2325, 0.2022, 0.3795], ["C", "2i", 0.2381, 0.558, 0.9657], ["O", "2i", 0.283, 0.6994, 0.3227], ["N", "2i", 0.0057, 0.8655, 0.1212], ["N", "2i", 0.0437, 0.3294, 0.4152], ["N", "2i", 0.1973, 0.5751, 0.8713], ["N", "2i", 0.2122, 0.1307, 0.2477], ["N", "2i", 0.2378, 0.032, 0.4986], ["N", "2i", 0.2592, 0.2947, 0.7062], ["N", "2i", 0.2858, 0.5517, 0.0573], ["N", "2i", 0.3012, 0.9537, 0.8006], ["N", "2i", 0.3568, 0.1726, 0.9533], ["N", "2i", 0.4402, 0.3068, 0.378]], "relaxed_in": "r²SCAN", "starting_structure": "a measured one from the Crystallography Open Database"}, "ground_state": {"method": "r²SCAN", "program": "dft", "energy_above_hull_meV_per_atom": 0, "magnetic_order": "none"}, "notes_on_the_results": {"notes": ["HSE06 puts the valence top near k = (−0.14, 0.33, 0.57), so the holes' masses may differ from these."]}, "run_times": {"this_property": ["r²SCAN single point with band energies, 6 runs (46 atoms, 18 k-points): from 16 s (bands at 1 k-point) to 2.6 min (bands at 320 k-points) on 16 vCPUs, summing to 11 min.", "BoltzTraP2, band interpolation and Boltzmann transport (46 atoms, 16 bands, 545 irreducible k-points): 4 s on 4 vCPUs (AMD EPYC).", "Together these used 2.9 vCPU-hours."]}}